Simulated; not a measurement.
{"formula": "Ti4Pt2Ga5", "space_group": "P2/m", "property": "relaxed structure and formation energy", "method": {"name": "r²SCAN", "program": "dft", "known_error": "On alloys and other crystals with few anions or none in our tests, it missed measured formation enthalpies by 0.05 eV per atom and volumes by 1.5% on average. Its competing phases and elements may have used any of our builds. Put on one zero, their energies agreed within 0.13 meV per atom in nine of ten, but about one magnetic run in fifty ended in another state."}, "notes": ["A learned potential took the relaxation's first steps, and DFT finished it. No distortion of lower symmetry was looked for, except any that an order of spins or orbitals brings, so the crystal may be unstable against one.", "The values with spin–orbit coupling rest on a further run, with no atom moved and the spins started along c. All the others leave it out.", "The hull is built from a list of measured and predicted phases of these elements, in the same method. Most of those were relaxed by a learned potential and then loosely by DFT, which in a few left the potential's cell as it was.", "In our tests the cohesive energies of 22 transition metals missed by 0.4 eV per atom on average, and a compound carries its elements' errors in proportion.", "The states at the Fermi level are averaged over about 0.1 eV.", "A label such as Ti1 counts that element's sites, in the structure's order.", "The formation energy is relative to ω-Ti (lower in r²SCAN than its usual form), fcc Pt and α-Ga.", "Our list of phases has no other structure of this formula, so none was compared.", "r²SCAN can give a metal moments that are too large, or that the real one lacks, and can choose the wrong order."], "values": {"formation_energy_eV_per_atom": -0.658, "energy_above_hull_meV_per_atom": 68, "cohesive_energy_eV_per_atom": 4.68, "band_gap_eV": 0.0, "states_at_fermi_level_per_eV_per_atom": 0.33, "unenhanced_sommerfeld_coefficient_mJ_per_K2_per_mol_of_atoms": 0.79, "density_g_per_cm3": 8.89, "volume_Å3_per_atom": 15.8, "magnetic_order": "antiferromagnetic", "kind_of_order_is_decided_in_this_method": true, "net_moment_μB_per_formula_unit": 0.0, "formation_energy_with_spin_orbit_eV_per_atom": -0.656, "band_gap_with_spin_orbit_eV": 0.0, "states_at_fermi_level_with_spin_orbit_per_eV_per_atom": 0.34, "dimensions_of_bonding": 3, "is_polar": false, "nearest_neighbours_Å": {"Pt–Ga": 2.56, "Ga–Ga": 2.64, "Ti–Pt": 2.68}, "neighbours": {"Ti1": "4 Pt (2 at 2.77 and 2 at 2.78 Å), 6 Ga (2 at 2.78, 2 at 2.86 and 2 at 2.97 Å) and 3 Ti (2 at 2.85 and 1 at 3.16 Å)", "Ti2": "2 Pt at 2.68 Å, 8 Ga at 2.77 to 3.00 Å and 3 Ti (2 at 2.85 and 1 at 3.15 Å)", "Pt": "2 Ga at 2.56 and 2.58 Å, 6 Ti (2 at 2.68, 2 at 2.77 and 2 at 2.78 Å) and 3 Pt (1 at 2.70 and 2 at 2.85 Å)", "Ga1": "6 Ga (2 at 2.64, 2 at 2.72 and 2 at 2.85 Å) and 4 Ti at 2.77 Å", "Ga2": "1 Pt at 2.58 Å, 4 Ga (2 at 2.72 and 2 at 2.85 Å) and 6 Ti (2 at 2.78, 2 at 2.86 and 2 at 3.00 Å)", "Ga3": "1 Pt at 2.56 Å, 4 Ga (1 at 2.64, 1 at 2.72 and 2 at 2.85 Å) and 6 Ti (2 at 2.79, 2 at 2.82 and 2 at 2.97 Å)"}, "lowest_mixture_of_other_formulas": [{"formula": "TiPtGa", "space_group": "P-62c", "share_of_atoms": 0.545, "formation_energy_eV_per_atom": -0.909, "structure_is_by_analogy": true}, {"formula": "Ti2Ga3", "space_group": "P4/m", "share_of_atoms": 0.455, "formation_energy_eV_per_atom": -0.507, "structure_is_from": "the Materials Project"}], "energy_above_that_mixture_meV_per_atom": 68}, "structure": {"cell": {"a": 6.792, "b": 2.849, "c": 9.006, "beta": 94.41}, "sites": [["Ti", "2m", 0.2264, 0, 0.5553], ["Ti", "2m", 0.3295, 0, 0.1092], ["Pt", "2n", 0.4342, 0.5, 0.3547], ["Ga", "1b", 0, 0.5, 0], ["Ga", "2n", 0.0549, 0.5, 0.3022], ["Ga", "2n", 0.3125, 0.5, 0.8422]], "relaxed_in": "r²SCAN", "before_relaxation": {"source": "a calculated one from the Alexandria database", "space_group": "P2/m", "cell": {"a": 6.839, "b": 2.854, "c": 9.084, "beta": 94.38}, "sites": [["Ti", "2m", 0.227, 0, 0.5557], ["Ti", "2m", 0.3299, 0, 0.1093], ["Pt", "2n", 0.4343, 0.5, 0.3553], ["Ga", "1b", 0, 0.5, 0], ["Ga", "2n", 0.0543, 0.5, 0.3033], ["Ga", "2n", 0.3133, 0.5, 0.8426]]}}, "run_times": {"relaxation_and_ground_state": ["The learned potential PET-MAD, first guess at the structure, which DFT may not use (11 atoms): 18 s on 4 vCPUs (AMD EPYC).", "r²SCAN single point (11 atoms, 60 k-points, spin-polarised): 5.0 min on 4 vCPUs (Intel Xeon).", "r²SCAN single point, 16 runs (22 atoms, 96 k-points, spin-polarised, light settings): 39 to 65 s each on 16 vCPUs (AMD EPYC), summing to 14 min.", "r²SCAN relaxation, 3 runs (spin-polarised): from 30 s (11 atoms, 216 k-points, 6 steps) to 64 s (11 atoms, 540 k-points, 5 steps) on 16 vCPUs (AMD EPYC), summing to 2.6 min.", "r²SCAN single point (11 atoms, 192 k-points, light settings): 13 s on 4 vCPUs (AMD EPYC).", "r²SCAN single point, 25 runs (spin-polarised): from 8 s (11 atoms, 192 k-points, light settings) to 41 s (11 atoms, 540 k-points) on 16 vCPUs (AMD EPYC), summing to 7.2 min.", "r²SCAN single point with band energies (22 atoms, 270 k-points, bands at 205 k-points, spin-polarised): 79 s on 16 vCPUs (AMD EPYC).", "r²SCAN single point with density of states (22 atoms, 72 k-points, 576-point k-mesh for the density of states, spin-polarised): 46 s on 16 vCPUs (AMD EPYC).", "r²SCAN+SOC single point with density of states (22 atoms, 72 k-points, 576-point k-mesh for the density of states): 3.4 min on 16 vCPUs (AMD EPYC).", "Together these used 8.2 vCPU-hours."]}}